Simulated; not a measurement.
{"formula": "Ti4Pd3Cu2", "space_group": "C2/m", "property": "plasma frequency and Fermi velocity", "method": {"name": "r²SCAN", "program": "The DFT code and BoltzTraP2 26.3.1", "known_error": "In our tests on 28 metals, its plasma frequencies missed the measured ones by 13% in the median and were mostly too high, most of all in the magnets Fe and FeSn, at 1.7 and 2.6 times the measured."}, "notes": ["BoltzTraP2 interpolated the bands from 4616 irreducible k-points. The sums over the Fermi surface are at 300 K, without spin–orbit coupling. The plasma frequency is Drude's, unscreened. All electrons are taken to have one mean free path λ, which isn't calculated. Correlations that make electrons heavier are left out.", "These are the figures of the magnetic order that is given, and can change much with that order.", "The remaining notes are on the crystal's structure and ground state.", "r²SCAN can give a metal moments that are too large, or that the real one lacks, and can choose the wrong order."], "values": {"plasma_frequency_eV": 2.62, "rms_fermi_velocity_1e5_m_per_s": 2.46, "resistivity_times_mean_free_path_1e-16_ohm_m2": 19.4, "lowest_plasma_frequency_eV": 2.4, "highest_plasma_frequency_eV": 2.8, "resistivity_times_mean_free_path_along_best_axis_1e-16_ohm_m2": 18.8, "resistivity_times_mean_free_path_along_worst_axis_1e-16_ohm_m2": 20.9}, "structure": {"cell": {"a": 8.731, "b": 3.939, "c": 8.149, "beta": 108.07}, "sites": [["Ti", "4i", 0.0178, 0, 0.3369], ["Ti", "4i", 0.3329, 0, 0.1152], ["Pd", "2a", 0, 0, 0], ["Pd", "4i", 0.3339, 0, 0.4417], ["Cu", "4i", 0.3289, 0, 0.7817]], "relaxed_in": "r²SCAN", "starting_structure": "a calculated one from the Alexandria database"}, "ground_state": {"method": "r²SCAN", "program": "dft", "energy_above_hull_meV_per_atom": 88, "magnetic_order": "antiferromagnetic"}, "notes_on_the_results": {"notes": ["The plasma frequency is 2.80 eV at 8° from [10−1], 2.66 along b and 2.40 at 4° from [101], with a root mean square of 2.62. On their own k-mesh, these sums have 0.64 states per eV and atom at the Fermi level.", "The resistivity times λ is 20.9 × 10⁻¹⁶ Ω m² along [101] and 18.8 across that direction, with a harmonic mean of 19.4."]}, "run_times": {"this_property": ["r²SCAN single point with band energies, 29 runs (18 atoms, 392 k-points, spin-polarised): from 72 s (bands at 280 k-points) to 4.0 min (bands at 320 k-points) on 16 vCPUs, summing to 73 min.", "BoltzTraP2, band interpolation and Boltzmann transport, 4 runs (18 atoms, 24 bands): from 7 s (82 irreducible k-points) to 24 s (1,675 irreducible k-points) on 4 vCPUs (AMD EPYC), summing to 45 s.", "BoltzTraP2, band interpolation and Boltzmann transport (18 atoms, 24 bands, 4,616 irreducible k-points): 53 s on 32 vCPUs (AMD EPYC).", "Together these used 20 vCPU-hours."]}}